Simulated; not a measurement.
{"step": "W(CH3)6* + H* → W(CH3)5* + CH4*", "face": "tetragonal WSi₂(112)", "about": "Part of a network of reactions for the thermal atomic layer deposition of WSi2 on itself. The slab was cut from the crystal at rev-vdW-DF2's lattice (a = 3.226, c = 7.858 Å), and is 8.4 Å thick, with its lowest 57% of atoms held and Si outermost. In rev-vdW-DF2 it had the lowest surface energy of 19 endings of 9 low-index faces that aren't polar, each in its smallest cell, at chemical potentials midway between those of the film's equilibria with its two neighbouring solids. In rev-vdW-DF2's tests of this slab with Cl, CO and an adatom, a finer k-mesh than the energies' moved an energy of adsorption by up to 0.005 eV (0.3%), a wider cell (where the site was the same) by 0.04 eV (2.4%), and more held layers by 0.09 eV (5.5%), where the percentages are of those energies' mean size. Its outer atoms shift off their symmetric places, in patterns that lie within 0.02 eV a cell of one another. The film is taken to be this form of the crystal, though it may grow in another, or be amorphous.", "method": "Plane-wave PAW DFT in our DFT code. rev-vdW-DF2 made the structures and vibrations, from starts that learned potentials proposed, and r²SCAN+rVV10, optB88-vdW and RPBE are single points on those structures. optB88-vdW is close kin to rev-vdW-DF2, so their agreement shows little, and RPBE has no dispersion, so it binds large fragments too weakly. A star marks what is adsorbed. Each fragment is alone in its cell on a clean face, where a film that grows is crowded and rough. Energies are electronic, with no zero-point energy unless they say so. The slab is W24Si60, with its lowest 48 atoms held, in a cell of 1.24 nm² by 27.5 Å, with a dipole correction. Its k-mesh is 2×2 shifted for structures and 3×3 for energies, which are extrapolated from a Gaussian smearing of 0.2 eV. Each energy had a search for lower electronic states. rev-vdW-DF2's also tested for a magnet, and the other methods have spin only where it found one. Wavenumbers are with the slab held still, so by the reduced mass the stretch of a bond to one of its atoms is too low, by up to about half where that atom is much the lighter. Reactants and products are each at their lowest found, and apart, from runs that aren't among those timed here. For a metal complex that any cycle doses, a whole silane, H2, O2, O3 and N2O, that is only among the forms in which it lands from the gas. Atoms count as bonded within 1.22 times the sum of their covalent radii plus 0.1 Å, and hollows of different stacking aren't told apart.", "search": "The learned potential PET-MAD began 18 scans and 40 guesses with the bonds half made, and refined the lowest, which it also tried at 24 other places. Another learned potential climbed from 32 copies of the lowest tops. DFT tried 5 of the lowest paths, and a lower one may exist. Moves between sites and conformers are taken to be faster than the step. One calculator jumped between all these structures, which is the likely cause of any warning on its trajectory's energy.", "known_errors": ["Against 15 barriers of small molecules on Ru, Rh, Ir and NiAl, derived from measurements (three are those of functionals that match molecular beams, one of them RPBE), the mean absolute error was 0.41 eV (46% of the mean size) in rev-vdW-DF2, 0.50 (55%) in r²SCAN+rVV10, 0.35 (39%) in optB88-vdW and 0.16 (18%) in RPBE. On average rev-vdW-DF2 put the 7 from the gas 0.56 eV (77%) too low, the 5 splittings on the surface 0.29 eV (31%) too low and the 3 recombinations 0.28 eV (22%) too high. In rev-vdW-DF2, 29 differences between them of over 0.2 eV (0.87 on average) were 58% off, and 86% had the right sign. So rev-vdW-DF2 missed our pass mark (0.2 eV and 25%, with differences under 50% off and 85% right in sign). RPBE met it. Trends between faces are barely tested. No measured case had a halogen, a precursor or a large ligand, or was on Mo or a silicide.", "In all 26 whole reactions that were checked against tabulated enthalpies (of metal halides, carbonyls and RuO₄), all four methods put the way from the gaseous precursor to the film too far uphill, by a mean 1.6 to 1.9 eV a molecule (47% to 57% of the mean size). Their spread doesn't show this error, and how it's shared among the steps is unknown.", "A random 162 steps were searched again on PET-MAD alone, about three times as hard and from another seed. In rev-vdW-DF2 its top was over 0.1 eV lower (about 14% of a typical barrier) in 24, and that much higher in 11. Only 10 of the lower ones were converged saddles that lead to the products, and those were at most 0.5 eV lower.", "As a test of the program alone, VASP made r²SCAN+rVV10 single points on the same structures for 1099 steps of smaller fragments without spin. Its barriers differed from our DFT code's by a mean 0.004 eV (0.6% of their mean size), and by at most 0.03."], "outcome": "The top is a saddle that was converged on DFT's forces, with a negative curvature along its mode. DFT relaxations from its two sides gave the structures before and after it. Those could stop at 0.05 eV/Å, so either may be a shelf and no true minimum.", "top_above_the_reactants_eV": {"rev-vdW-DF2": 0.93, "r²SCAN+rVV10": 1.07, "optB88-vdW": 1.0, "RPBE": 1.3, "range": "0.37 eV, 34% of their mean size (0.14 eV without RPBE)"}, "reaction_energy_eV": {"rev-vdW-DF2": -1.17, "r²SCAN+rVV10": -1.18, "optB88-vdW": -0.91, "RPBE": -0.55, "range": "0.63 eV, 66% of their mean size (0.27 eV without RPBE)", "signs": "agree"}, "rates": {"about": "By transition-state theory, at kT/h over the highest in free energy of the top and the two sides, with no tunnelling, diffusion or count of equivalent paths. Where two fragments meet, a constant is per site, and is to be multiplied by both coverages. The adsorbate's atoms vibrate harmonically on a rigid slab, with imaginary modes and those under 50 cm⁻¹ raised to that, which understates the entropy of what is loosely bound.", "°C": [200, 300, 400], "forward": {"rev-vdW-DF2_zero_point_change_to_the_top_eV": -0.04, "rev-vdW-DF2_prefactor_over_the_top_at_300_°C_per_s": "5.8e+11", "log10_rate_constant_per_s": {"rev-vdW-DF2": [2.2, 3.9, 5.1], "r²SCAN+rVV10": [0.7, 2.7, 4.0], "optB88-vdW": [1.5, 3.3, 4.6], "RPBE": [-1.7, 0.7, 2.3], "range": [3.9, 3.2, 2.8], "range_without_RPBE": [1.5, 1.2, 1.1]}}, "backward": {"rev-vdW-DF2_zero_point_change_to_the_top_eV": -0.13, "rev-vdW-DF2_prefactor_over_the_top_at_300_°C_per_s": "3.7e+10", "log10_rate_constant_per_s": {"rev-vdW-DF2": [-10.5, -6.8, -4.2], "r²SCAN+rVV10": [-12.1, -8.2, -5.4], "optB88-vdW": [-8.4, -5.1, -2.8], "RPBE": [-7.8, -4.6, -2.3], "range": [4.3, 3.6, 3.1], "range_without_RPBE": [3.7, 3.1, 2.6]}}}, "in_rev-vdW-DF2": {"apart": {"W(CH3)6*": "no bond to the slab", "H*": "H to 1 Si", "W(CH3)5*": "W to 3 Si and 1 W; C to 1 Si (×2)", "CH4*": "no bond to the slab"}, "along_the_path": {"before": {"eV_against_the_top_on_the_structures_mesh": -0.87, "parting_W1–C10_Å": 2.19, "forming_C10–H26_Å": 3.04, "bonded": "H to 1 Si"}, "top": {"eV_against_the_top_on_the_structures_mesh": 0.0, "parting_W1–C10_Å": 2.47, "forming_C10–H26_Å": 1.59, "bonded": "W to 1 Si; H to 1 Si"}, "after": {"eV_against_the_top_on_the_structures_mesh": -1.85, "parting_W1–C10_Å": 5.38, "forming_C10–H26_Å": 1.1, "bonded": "W to 1 Si"}}, "at_the_top": {"bonds_to_the_slab_Å": {"W1–Si(s)": [3.16], "H26–Si(s)": [1.68]}, "own_bonds_Å": {"W1–C2": 2.12, "W1–C6": 2.16, "W1–C10": 2.47, "W1–C14": 2.15, "W1–C18": 2.21, "W1–C22": 2.15}, "bader_charge_e": -0.26, "bader_charges_e": {"W1": 1.86, "C2": -0.4, "C6": -0.29, "C10": -0.27, "C14": -0.34, "C18": -0.29, "C22": -0.34}, "work_function_eV": {"clean": 4.63, "with_it": 4.33}, "largest_move_of_a_slab_atom_Å": 0.16, "wavenumbers_cm-1": "1110i 31 33 52 60 93 120 138 180 189 214 225 229 237 263 272 279 308 314 329 335 354 376 434 463 476 487 530 547 615 640 649 669 672 691 726 735 752 775 786 989 1024 1155 1163 1175 1177 1190 1206 1286 1343 1348 1353 1367 1375 1381 1390 1392 1403 1407 1423 2863 2889 2904 2907 2907 2920 2928 2965 2974 2981 2981 2992 3007 3014 3032 3039 3119 3193", "structure_Å": "W1 0.00 0.00 3.30; C2 -1.11 1.65 2.58; H3 -0.80 2.25 1.71; H4 -2.12 1.25 2.40; H5 -1.18 2.33 3.46; C6 1.20 0.28 5.08; H7 0.85 1.23 5.52; H8 2.28 0.32 4.96; H9 0.95 -0.53 5.79; C10 1.71 1.69 2.72; H11 1.43 1.20 1.78; H12 1.20 2.59 3.05; H13 2.62 1.40 3.23; C14 -0.77 -1.93 2.76; H15 -1.82 -1.79 2.45; H16 -0.76 -2.52 3.69; H17 -0.26 -2.53 1.99; C18 1.81 -1.17 2.82; H19 1.81 -1.57 1.79; H20 1.77 -2.03 3.51; H21 2.77 -0.66 2.99; C22 -1.46 -0.26 4.85; H23 -1.50 0.64 5.48; H24 -2.44 -0.40 4.36; H25 -1.29 -1.12 5.51; H26 2.52 2.57 1.68; Si(s) -0.16 -0.27 0.16; Si(s) 2.94 2.97 0.10"}}, "notes": ["W(CH3)6* is taken as it lands from the gas, with no full bond from its W to the slab. A form with one may be much lower, and may be the one in which it lands on another face."], "run_times": ["a search for a fragment's poses with the learned potential PET-MAD (109 atoms): 964 s on 16 vCPUs (AMD EPYC).", "a search for a step's saddles with the learned potential PET-MAD (110 atoms): 2,523 s on 16 vCPUs (AMD EPYC).", "rev-vdW-DF2 search for a saddle and its ends in our DFT code, with the learned potential PET-MAD choosing the steps, 2 runs (110 atoms): 1,058 to 3,286 s each on 16 vCPUs (AMD EPYC).", "rev-vdW-DF2 relaxation of a slab in our DFT code (84 atoms): 26 s on 16 vCPUs (AMD EPYC).", "rev-vdW-DF2 single point on a slab in our DFT code, with a search for lower electronic states, 3 runs (84 to 110 atoms): 15 to 396 s each on 16 vCPUs (AMD EPYC).", "r²SCAN+rVV10 single point on a slab in our DFT code, with a search for lower electronic states, 2 runs (84 to 110 atoms): 90 to 155 s each on 16 vCPUs (AMD EPYC).", "optB88-vdW single point on a slab in our DFT code, with a search for lower electronic states, 2 runs (84 to 110 atoms): 30 to 57 s each on 16 vCPUs (AMD EPYC).", "RPBE single point on a slab in our DFT code, with a search for lower electronic states, 2 runs (84 to 110 atoms): 39 to 50 s each on 16 vCPUs (AMD EPYC, Intel Xeon).", "searches for saddles and their ends with a learned potential, and not DFT (110 atoms): 20 s on one shared H100.", "rev-vdW-DF2 force constants of an adsorbate by finite differences in our DFT code, 5 runs (110 atoms): 559 to 818 s each on 16 vCPUs (AMD EPYC)."]}